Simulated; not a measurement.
{"formula": "RbUS2", "space_group": "R-3m", "property": "magnetic ground state among collinear orders", "method": {"name": "r²SCAN+rVV10", "program": "dft", "known_error": "On compounds of Ce, Yb and the actinides in our tests, it told rightly whether a magnet has a net moment or is an antiferromagnet in 29 of 41, and gave moments to 30 of 43 that have no magnetic order. Its competing phases and elements may have used any of our builds. Put on one zero, their energies agreed within 0.13 meV per atom in nine of ten, but about one magnetic run in fifty ended in another state."}, "notes": ["The moments are spins alone, and a site's is that within a sphere whose radius is about 0.4 of its atom's shortest bond.", "The polarisation is averaged over about 0.1 eV.", "A partly filled 5f shell has several states in r²SCAN, and a calculation can end in one that is up to 0.1 eV per atom above the lowest, with another gap and another ranking of the magnetic orders.", "The moments on uranium are the spins alone, without the orbital moment, which opposes the spin and is usually as large or larger. The real moments on uranium, and their order, may be quite different, or they may vanish.", "r²SCAN+rVV10 can give a metal moments that are too large, or that the real one lacks, and can choose the wrong order."], "caution": "Some of these results are doubtful; see the notes after them.", "structure": {"cell": {"a": 4.125, "c": 23}, "sites": [["Rb", "3a", 0, 0, 0], ["U", "3b", 0, 0, 0.5], ["S", "6c", 0, 0, 0.233]], "relaxed_in": "r²SCAN+rVV10", "starting_structure": "a calculated one from the Alexandria database"}, "values": {"magnetic_order": "ferromagnetic", "kind_of_order_is_decided_in_this_method": false, "net_moment_μB_per_formula_unit": 3.0, "magnetisation_T": 0.31, "site_moments_μB": {"U": 2.55}, "spin_polarisation_at_fermi_level_percent": 100, "whole_band_gap_of_the_insulating_spin_eV": 3.25, "list_of_orders": [{"order": "parallel spins", "energy_meV_per_magnetic_atom": 0}, {"order": "spins opposed in none of the U–U pairs at 4.13 Å, none at 7.14 Å and all at 8.03 Å", "energy_meV_per_magnetic_atom": 2.4}, {"order": "spins opposed in 1/3 of the U–U pairs at 4.13 Å, 2/3 at 7.14 Å and 1/6 at 8.03 Å", "energy_meV_per_magnetic_atom": 30}, {"order": "spins opposed in 2/3 of the U–U pairs at 4.13 Å, 2/3 at 7.14 Å and 2/3 at 8.03 Å", "energy_meV_per_magnetic_atom": 53}]}, "ground_state": {"method": "r²SCAN+rVV10", "program": "dft", "energy_above_hull_meV_per_atom": null}, "notes_on_the_results": {"notes": ["By their coarse meshes of k-points, the list's energies can be several meV off.", "The magnetic order is undecided, since the lowest states are too close to rank with confidence. One of them has opposed spins and no net moment, and the values are for another.", "This is the lowest state found from seven collinear starts. The list's distances and energies, per U, are from rougher runs with fewer k-points, on the structure relaxed from parallel spins. With the full k-points, and relaxed only where that promised a gain, the best other state lies 1.8 meV per U higher. The list leaves out further states, from +53 up.", "It is a half-metal, with its gap in the minority spin. r²SCAN puts the filled 5f levels of uranium too high and the empty ones too low, which can close a gap, and then makes its magnetic order and spin polarisation unreliable.", "The ground state's bands, in r²SCAN+rVV10, touch or overlap only slightly, and that functional can close a real gap.", "The f electrons can settle in several states here, and a plain start needn't reach the lowest. So after a first relaxation and search of the magnetic orders, the DFT code searched for it, on coarse settings and with no symmetry imposed. The r²SCAN+rVV10 structure and order were then found again, starting from that search's orbitals, which may have less symmetry than the structure that is given. A lower state may still exist, as in a larger cell. The starts and orders that this record tells of are the second search's. Each search of the orbitals was also tried with a negligible U, of 10⁻⁶ eV, which can change where it ends. The crystal isn't compared with competing phases, since their orbitals weren't searched in that way. The ground state wasn't run with spin–orbit coupling, since such a run can't be started from chosen orbitals here."]}}